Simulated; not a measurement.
{"formula": "TaNbCo4", "space_group": "F-43m", "property": "magnetic ordering temperature, exchange couplings and magnons", "method": {"name": "r²SCAN linear response, with a classical Monte Carlo", "program": "The DFT code and UppASD 6.0.2"}, "notes": ["The spins are turned slightly, with all the electrons free to relax, and the energy is mapped on E = −Σ J e·e over pairs of unit vectors, so a positive J favours parallel spins.", "The Curie–Weiss temperature is much rougher than an ordering temperature, and can have the wrong sign where couplings compete.", "A coupling's neighbours are the number of such pairs that an atom of its first site has, on average.", "The values leave out spin–orbit coupling.", "The remaining notes are on the crystal's structure and ground state.", "r²SCAN puts the magnetic metals Cr, Fe and Co too low in energy beside many of their compounds, so one that has been made can seem unstable, most of all where that element is among its competing phases.", "r²SCAN can give a metal moments that are too large, or that the real one lacks, and can choose the wrong order."], "caution": "Some of these results are doubtful; see the notes after them.", "structure": {"cell": {"a": 6.766}, "sites": [["Ta", "4a", 0, 0, 0], ["Nb", "4c", 0.25, 0.25, 0.25], ["Co", "16e", 0.625, 0.625, 0.625]], "relaxed_in": "r²SCAN", "starting_structure": "a calculated one from the Alexandria database"}, "values": {"curie_temperature_K": 726, "mean_field_temperature_K": 947, "curie_weiss_temperature_K": 947, "model_keeps_the_order": true, "magnon_bandwidth_meV": 437, "spin_wave_stiffness_meV_Å2": 495, "exchange_stiffness_pJ_per_m": 16, "mean_spins_with_what_they_induce_μB": {"Co": 1.61}, "chief_couplings": [{"pair": "Co–Co", "distance_Å": 2.39, "neighbours": 6, "J_meV": 33.4}, {"pair": "Co–Co", "distance_Å": 4.14, "neighbours": 12, "J_meV": 3.0}, {"pair": "Co–Co", "distance_Å": 4.78, "neighbours": 6, "J_meV": -7.6}, {"pair": "Co–Co", "distance_Å": 4.78, "neighbours": 6, "J_meV": 6.8}, {"pair": "Co–Co", "distance_Å": 5.35, "neighbours": 6, "J_meV": -0.6}, {"pair": "Co–Co", "distance_Å": 5.35, "neighbours": 6, "J_meV": -0.2}, {"pair": "Co–Co", "distance_Å": 7.93, "neighbours": 12, "J_meV": 0.8}, {"pair": "Co–Co", "distance_Å": 8.29, "neighbours": 6, "J_meV": -0.7}, {"pair": "Co–Co", "distance_Å": 8.29, "neighbours": 18, "J_meV": 0.4}]}, "ground_state": {"method": "r²SCAN", "program": "dft", "energy_above_hull_meV_per_atom": 24, "magnetic_order": "ferromagnetic"}, "notes_on_the_results": {"notes": ["In this calculation it is a metal. The moments on Ta (0.18 μB) and Nb (0.37 μB) count as induced, and not as spins. Induced moments are by Hirshfeld's partitioning.", "All of one atom's couplings add up to: Co +245 meV. The model fades them out between 12 and 24 Å, and each sum is of the faded ones, though the chief couplings are given whole.", "In the model this order is stable against every small turn, so no spiral, canting or other order lies lower.", "The magnons are from linear spin-wave theory without anisotropy. The higher magnons would be broadened by the electrons' spin flips.", "The response is on a k-mesh of 1,331 points, with a smearing of 0.1 eV.", "A metal's distant couplings converge slowly. In our test on 142 metals of up to 16 atoms, by the force theorem, a k-mesh 1.5 times as fine, with the couplings faded out by 36 Å, changed the mean-field temperature by a median 1%. It changed those stiffnesses and magnon speeds that we would give as values by a median 3%, and one in ten by over 14%, and it reversed the order's stability against small turns in 9 of the metals."]}, "run_times": {"this_property": ["r²SCAN single point (6 atoms, 6×6×6 k-mesh, spin-polarised, light settings): 5 s on 4 vCPUs (AMD EPYC).", "r²SCAN single point with exchange couplings (6 atoms, 11×11×11 k-mesh, spin-polarised): 11 min on 16 vCPUs (Intel Xeon).", "UppASD, classical Heisenberg Monte Carlo temperature scan with the model's ground state and spin waves (4 spins and 6,008 couplings per cell, supercells of some thousands of spins): 9.8 min on 4 vCPUs (Intel Xeon).", "Together these used 3.5 vCPU-hours."]}}